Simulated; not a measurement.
{"title": "Dissociative adsorption, on bare Co(0001): Ru(dmbd)(CO)₃ dissociates at its bond to CO", "sort": "dissociative adsorption", "process": "Steps of this sort occur in chemical vapour and atomic layer deposition. These molecules and this surface are one of many combinations that were calculated for comparison, and need not be a working process.", "equation": "Ru(dmbd)(CO)₃ → Ru(dmbd)(CO)₂* + CO*", "notation": "A star marks what is bound to the surface. dmbd is 2,3-dimethylbutadiene and CO is carbonyl.", "surface": "bare Co(0001)", "molecules": ["Ru(dmbd)(CO)₃, tricarbonyl(2,3-dimethylbutadiene)ruthenium"], "series": [{"series": "on several surfaces: Ru(dmbd)(CO)₃ dissociates at its bond to CO", "what_changes": "the surface", "here": "bare Co(0001)"}], "method": {"slab": "The slab was cut from the bulk crystal, with 4 atomic layers. The lowest 2 are held at the bulk's places. The cell has r²SCAN+rVV10's own lattice constants. For this record DFT relaxed all but the 32 held atoms of the slab's 64 (Co₆₄), in a periodic cell of 9.85 by 9.85 Å at 120° (0.84 nm²) that is 27.5 Å high.", "dft": "Plane-wave PAW DFT in our DFT code, with a cutoff of 540 eV (around which the plane waves fade out), a 3×3 mesh of k-points shifted from Γ by 0.5 and 0.5 of a step, Gaussian smearing of 0.2 eV and a dipole correction. Each gas is one molecule in a box, at the same cutoff. Structures were converged on r²SCAN+rVV10's own forces, to 0.03 eV/Å unless a doubt says otherwise, by our optimiser, in which a learned potential only chooses the next point. Each energy is then a single point with a search for lower electronic states, magnetic ones included. That search keeps the metal's magnetic order.", "search": "Paths were searched with the potential PET-MAD (PET-MAD-S 1.6, learned from r²SCAN without spin), with D3(BJ) added. From 6 choices of reacting atoms it relaxed 224 poses with the bonds half made, tried to climb from 35 of them to saddles, and drove the bonds from 20 other starts, and found 16 paths, repeats included. The choices were of these sorts: over one Co atom; with the molecule's Ru brought to a Co atom bonded to nine Co, and its C to a Co atom bonded to nine Co; with only the ligand brought to a Co atom bonded to nine Co. A second learned potential made 183 further searches for saddles and relaxed 200 poses of the adsorbed gas. 6 of the lowest paths were then tried in DFT. The record gives one that runs downhill from the gas if there is one, and otherwise the lowest, preferring those without side reactions. Each saddle has a negative curvature in DFT, and was followed down on both sides. A lower path, or another reaction altogether, may exist. Any barrier between the gas and the path's start wasn't searched for in DFT.", "zero_point_terms": "They are harmonic, from the vibrations of 5 atoms at and around the reacting bonds, with all the others held. Each is for r²SCAN+rVV10's own states, and needn't suit a method whose value is between others. None is given for a value whose free molecule isn't wholly among those atoms.", "warnings": "The optimiser's points go through the program's interface for dynamics, which can warn of a trajectory's energy whenever the search jumps to an unrelated structure. A real change of electronic state at a given structure shows against its single point, and is then listed as a doubt."}, "known_errors": ["This sort of step missed our check against measurements. Against 10 barriers from the gas to the dissociation of H₂, CH₄ and NH₃ on elemental metals, derived from experiments, r²SCAN+rVV10 was off by 0.34 eV on average (55% of their mean size), and too low in 9. Of 24 differences over 0.3 eV between those cases, r²SCAN+rVV10 had the right sign in 24, and was off by 0.26 eV (35%) on average. Most of the references are for a rigid face, where ours relaxes. That of H₂ on Ru is on the way in from the gas, where ours is a later saddle. No precursor was checked.", "In 97 random steps of this kind, searched with one potential, a second search with twice the tries found a path more than 0.1 eV lower, or one with no barrier, in 16, where barriers averaged 0.9 eV. Three slower ones hadn't ended, and neither search can find a mechanism that wasn't among its routes.", "On our structures, mostly of non-metals, VASP's single points repeated 133 of r²SCAN+rVV10's barriers to 0.008 eV on average (1% of their mean size), and 159 reaction energies to 0.012 eV (1%). A finer k-mesh moved such values by under 0.01 eV on average (under 1%), and by 0.17 eV at most.", "Energies are electronic ones, extrapolated to no smearing, with no zero-point, thermal or entropy terms and no spin–orbit coupling. They hold for this slab and coverage, and the slab's size wasn't varied for this case."], "reacting_bonds": {"site_and_mechanism": "with the molecule's Ru brought to a Co atom bonded to nine Co, and its C to a Co atom bonded to nine Co", "bonds_to_break": ["Ru65–C84"], "pairs_that_the_search_drew_together": ["Ru65–Co52", "C84–Co64"]}, "outcome": "One saddle was found on the path.", "values": [{"quantity": "barrier"}, {"quantity": "saddle's energy from the gas", "definition": "The energy of the saddle less that of the reactants apart. It's negative where the saddle lies below the gas's level.", "eV": {"r²SCAN+rVV10": -2.63, "rev-vdW-DF2": -2.44, "RPBE": 0.05}}, {"quantity": "reverse barrier"}, {"quantity": "largest rise"}, {"quantity": "adsorption energy", "definition": "The energy of the path's start less that of the reactants apart. It's negative where the gas binds, before it reacts. Only places near the reacting sites were searched.", "eV": {"r²SCAN+rVV10": -2.81, "rev-vdW-DF2": -2.56, "RPBE": 0.08}}, {"quantity": "reaction energy", "definition": "The energy of the path's end less that of the reactants apart. It's negative where the step releases energy. The product is the minimum in which this path ends, and may not be the lowest.", "eV": {"r²SCAN+rVV10": -3.11, "rev-vdW-DF2": -3.04, "RPBE": -0.46}}, {"quantity": "reaction energy to the lowest product found", "definition": "The same equation's energy, to the lowest product of a separate search over sites and conformers, which a learned potential proposed and DFT relaxed. No path to that product was calculated. This case's series take this value. Its route or site, before it relaxed: with only the ligand brought to a Co atom bonded to nine Co. In it C82 is bonded to O83, Co49, Co50 and Co54.", "eV": {"r²SCAN+rVV10": -3.28, "rev-vdW-DF2": -3.11, "RPBE": -0.48}}], "notes": ["In the potential, 7 of the 16 paths that were found reached the product with no saddle."], "states": {"about": "All of these are r²SCAN+rVV10's, unless a key names another method. An atom's number is its place in the cell, and a bonded neighbour is any atom within about 1.3 times the sum of the covalent radii, which at a saddle can be a mere contact. Energies count from the surface before the step, with any arriving gas far away. An imaginary wavenumber is from DFT's curvature along a direction that the optimiser's model gave, so its size is a lower limit. Stiff vibrations are the harmonic ones above 1300 cm⁻¹, of the atoms around the reacting bonds alone. Atoms' moments are Hirshfeld's. Where a molecule has no bound empty level, its LUMO is a state of its box. A d band's centre is taken from 10 eV below the Fermi level to 5 eV above. The dipole is the whole cell's, and is positive where its positive end is on top.", "in_order": [{"state": "the surface before the step", "is": "a minimum", "bonded_neighbours_Å": {"Co52": "9 Co at 2.39 to 2.46", "Co64": "9 Co at 2.39 to 2.46"}, "bader_charges_e": {"Co52": -0.02, "Co64": -0.02}, "moments_muB": {"cell": 114.57, "Co52": 1.8, "Co64": 1.8}, "work_function_eV": 5.11, "d_band_centres_from_the_fermi_level_eV": {"Co52": -1.72, "Co64": -1.72}, "cell's_moment_by_method_muB": {"r²SCAN+rVV10": 114.6, "rev-vdW-DF2": 106.6, "RPBE": 107.5}, "dipole_e_Å": 0.02}, {"state": "the arriving gas", "is": "a molecule of RuC₉H₁₀O₃", "lengths_Å": {"Ru65–C84": 1.91}, "stiff_vibrations_per_cm": [2051], "bonded_neighbours_Å": {"Ru65": "C84 1.91, C82 1.91, C86 1.91, C71 2.20, C66 2.20, C69 2.21, C67 2.21", "C84": "O85 1.15, Ru65 1.91"}, "bader_charges_e": {"Ru65": 0.87, "C84": 0.99}, "homo_lumo_gap_eV": {"r²SCAN+rVV10": 4.22}}, {"state": "the path's start", "is": "a minimum", "energy_eV": -2.81, "lengths_Å": {"Ru65–C84": 2.03, "Ru65–Co52": 2.54, "C84–Co64": 2.11}, "stiff_vibrations_per_cm": [1564], "bonded_neighbours_Å": {"Co52": "C84 2.01, C82 2.28, 9 Co at 2.40 to 2.64, Ru65 2.54", "Co64": "C84 2.11, O85 2.17, 9 Co at 2.42 to 2.53", "Ru65": "C84 2.03, C86 2.04, C82 2.14, C71 2.17, C69 2.20, C66 2.23, C67 2.25, Co52 2.54, Co51 2.58, Co63 2.80, Co56 2.90", "C84": "O85 1.22, Co52 2.01, Co64 2.11, Co63 2.19, Ru65 2.03"}, "bader_charges_e": {"Co52": 0.15, "Co64": 0.16, "Ru65": 0.66, "C84": 0.46, "sum over the atoms from the gas": -1.55}, "moments_muB": {"cell": 114.11, "Co52": 1.52, "Co64": 1.69, "Ru65": 0.09, "C84": -0.08}, "work_function_eV": 3.97, "dipole_e_Å": 0.55, "other_bonds_since_the_reactants": "Co51–Ru65, Co51–C86, Co52–C82, Co52–C84, Co53–C82, Co53–O83, Co56–Ru65, Co56–C82 and 6 more formed"}, {"state": "the saddle", "is": "a saddle", "energy_eV": -2.63, "lengths_Å": {"Ru65–C84": 2.57, "Ru65–Co52": 2.77, "C84–Co64": 2.62}, "imaginary_wavenumber_per_cm": 81, "stiff_vibrations_per_cm": [1883], "bonded_neighbours_Å": {"Co52": "C84 1.76, 9 Co at 2.44 to 2.62, Ru65 2.77", "Co64": "9 Co at 2.38 to 2.50", "Ru65": "C82 2.04, C86 2.05, C66 2.17, C71 2.17, C67 2.19, C69 2.19, Co51 2.53, Co56 2.64, Co52 2.77", "C84": "O85 1.17, Co52 1.76"}, "bader_charges_e": {"Co52": 0.11, "Co64": 0.06, "Ru65": 0.61, "C84": 0.78, "sum over the atoms from the gas": -1.16}, "moments_muB": {"cell": 113.76, "Co52": 1.11, "Co64": 1.83, "Ru65": -0.08, "C84": -0.06}, "work_function_eV": 4.18, "dipole_e_Å": 0.45, "other_bonds_since_the_reactants": "Co51–Ru65, Co51–C86, Co52–C84, Co53–C82, Co53–O83, Co56–Ru65, Co56–C82, Co62–C86 and 1 more formed"}, {"state": "the path's end", "is": "a minimum", "energy_eV": -3.11, "lengths_Å": {"Ru65–C84": 3.82, "Ru65–Co52": 2.92, "C84–Co64": 1.92}, "stiff_vibrations_per_cm": [1788], "bonded_neighbours_Å": {"Co52": "C84 1.88, C82 2.00, 9 Co at 2.47 to 2.68, Ru65 2.92", "Co64": "C84 1.92, 9 Co at 2.41 to 2.53", "Ru65": "C86 1.95, C82 2.06, C71 2.18, C66 2.19, C67 2.21, C69 2.22, Co51 2.48, Co56 2.54, Co55 2.77, Co52 2.92", "C84": "O85 1.18, Co52 1.88, Co64 1.92, Co49 2.29"}, "bader_charges_e": {"Co52": 0.24, "Co64": 0.07, "Ru65": 0.56, "C84": 0.64, "sum over the atoms from the gas": -1.33}, "moments_muB": {"cell": 113.37, "Co52": 1.12, "Co64": 1.49, "Ru65": 0.05, "C84": -0.09}, "work_function_eV": 4.34, "dipole_e_Å": 0.38, "other_bonds_since_the_reactants": "Co49–C84, Co51–Ru65, Co51–C86, Co52–C82, Co52–C84, Co53–C82, Co53–O83, Co55–Ru65 and 2 more formed"}]}, "structures": {"about": "Positions in Å of the reacting groups and the atoms that hold them, with the vacuum along +z. The slab is periodic in its plane, so two bonded atoms may be printed a cell apart. The minima and saddles are r²SCAN+rVV10's.", "the path's start": "Co49 -3.71 9.30 11.93; Co51 -1.17 4.92 11.98; Co52 -2.51 7.19 12.05; Co53 -1.23 9.32 12.03; Co55 1.24 4.98 11.96; Co56 -0.05 7.06 12.16; Co62 -2.47 2.79 12.02; Co63 -3.63 5.01 12.32; Co64 -4.97 7.13 12.05; Ru65 -1.84 6.04 14.21; C66 -0.25 5.17 15.51; C67 -0.64 6.41 16.08; C68 0.37 7.48 16.32; C69 -2.04 6.59 16.33; C70 -2.63 7.88 16.82; C71 -2.87 5.46 16.02; H72 0.77 5.11 15.12; H73 -0.67 4.23 15.84; H74 1.18 7.41 15.59; H75 -0.03 8.48 16.29; H76 0.81 7.31 17.31; H77 -2.13 8.75 16.40; H78 -2.53 7.93 17.91; H79 -3.68 7.93 16.57; H80 -3.94 5.62 16.05; H81 -2.56 4.46 16.28; C82 -0.97 7.89 13.58; O83 -1.05 8.97 14.15; C84 -3.65 6.74 13.65; O85 -4.66 7.16 14.20; C86 -2.11 4.13 13.55; O87 -2.16 3.04 14.13", "the saddle": "Co49 -3.68 9.26 11.97; Co51 -1.22 4.94 11.99; Co52 -2.52 7.11 12.30; Co53 -1.22 9.29 12.05; Co55 1.22 5.00 12.04; Co56 0.02 7.13 12.01; Co62 -2.48 2.82 12.07; Co63 -3.71 4.99 11.95; Co64 -4.94 7.11 11.99; Ru65 -0.87 6.04 14.25; C66 0.84 5.14 15.23; C67 0.56 6.38 15.86; C68 1.60 7.46 15.90; C69 -0.77 6.57 16.37; C70 -1.24 7.85 16.99; C71 -1.65 5.46 16.18; H72 1.79 5.07 14.70; H73 0.50 4.19 15.65; H74 2.29 7.35 15.06; H75 1.19 8.46 15.89; H76 2.19 7.34 16.82; H77 -0.80 8.73 16.53; H78 -0.98 7.85 18.05; H79 -2.32 7.93 16.91; H80 -2.71 5.63 16.37; H81 -1.32 4.45 16.38; C82 -0.48 7.94 13.64; O83 -0.57 9.06 14.12; C84 -3.19 7.10 13.93; O85 -3.87 7.25 14.87; C86 -1.67 4.23 13.70; O87 -2.14 3.23 14.19", "the path's end": "Co49 -3.70 9.25 12.01; Co51 -1.25 4.94 11.95; Co52 -2.41 7.08 12.36; Co53 -1.22 9.30 12.06; Co55 1.23 5.00 12.04; Co56 0.04 7.15 11.96; Co62 -2.48 2.84 12.10; Co63 -3.72 4.99 11.94; Co64 -4.92 7.10 12.06; Ru65 -0.41 5.86 14.10; C66 0.69 4.41 15.33; C67 1.17 5.72 15.64; C68 2.61 6.09 15.47; C69 0.19 6.66 16.08; C70 0.57 8.07 16.43; C71 -1.17 6.20 16.11; H72 1.40 3.74 14.84; H73 -0.04 3.92 15.95; H74 3.11 5.39 14.81; H75 2.75 7.10 15.08; H76 3.11 6.05 16.45; H77 1.22 8.53 15.68; H78 1.11 8.06 17.38; H79 -0.31 8.70 16.54; H80 -1.94 6.96 16.23; H81 -1.42 5.23 16.52; C82 -1.00 7.77 13.61; O83 -1.04 8.88 14.13; C84 -3.79 7.55 13.55; O85 -3.97 7.76 14.69; C86 -1.66 4.40 13.77; O87 -2.33 3.52 14.24"}, "run_times": ["search for the step's paths with the learned potential PET-MAD and D3(BJ) (87 atoms): 4,159 s on 16 vCPUs (AMD EPYC).", "first guesses at the step's saddles with the learned potential PET-MAD and D3(BJ) (87 atoms): 616 s on 16 vCPUs (AMD EPYC).", "searches for saddles and their ends with a learned potential, and not DFT, 3 runs (87 atoms): 30 to 256 s each on one shared H100.", "turning groups about their bonds, with no energies: 3 s on 4 vCPUs (AMD EPYC).", "relaxations with a learned potential, and not DFT, 2 runs (87 atoms): 18 to 84 s each on one shared H100.", "checks of the proposed structures with the learned potential PET-MAD and D3(BJ), 2 runs (87 atoms): 36 to 289 s each on 8 vCPUs (AMD EPYC, Intel Xeon).", "r²SCAN+rVV10 relaxation in our DFT code, with the learned potential PET-OMat choosing the steps (64 atoms): 649 s on 16 vCPUs (AMD EPYC).", "r²SCAN+rVV10 single point in our DFT code, with a search for lower electronic states, 12 runs (64 to 87 atoms): 504 to 1,650 s each on 16 vCPUs (AMD EPYC, Intel Xeon).", "r²SCAN+rVV10 relaxation of a molecule in our DFT code, with the learned potential PET-MAD choosing the steps (23 atoms): 62 s on 16 vCPUs (AMD EPYC).", "r²SCAN+rVV10 single point of a molecule in our DFT code, with a search for lower electronic states (23 atoms): 45 s on 16 vCPUs (AMD EPYC).", "r²SCAN+rVV10 search for saddles and their ends in our DFT code, with the learned potential PET-MAD choosing the steps (87 atoms): 24,788 s on 16 vCPUs (AMD EPYC).", "r²SCAN+rVV10 relaxation in our DFT code, with the learned potential PET-MAD choosing the steps, 8 runs (87 atoms): 1,199 to 2,073 s each on 16 vCPUs (AMD EPYC, Intel Xeon).", "search for the lowest product with the learned potential PET-MAD and D3(BJ) (87 atoms): 503 s on 16 vCPUs (AMD EPYC).", "rev-vdW-DF2 single point in our DFT code, with a search for lower electronic states, 2 runs (64 to 87 atoms): 354 to 387 s each on 16 vCPUs (Intel Xeon).", "RPBE single point in our DFT code, with a search for lower electronic states, 2 runs (64 to 87 atoms): 166 to 270 s each on 16 vCPUs (AMD EPYC).", "rev-vdW-DF2 single point of a molecule in our DFT code, with a search for lower electronic states (23 atoms): 27 s on 16 vCPUs (AMD EPYC).", "RPBE single point of a molecule in our DFT code, with a search for lower electronic states (23 atoms): 22 s on 16 vCPUs (AMD EPYC).", "rev-vdW-DF2 single points on 3 structures in our DFT code, with a search for lower electronic states (87 atoms): 700 s on 16 vCPUs (AMD EPYC).", "RPBE single points on 3 structures in our DFT code, with a search for lower electronic states (87 atoms): 1,029 s on 16 vCPUs (Intel Xeon).", "r²SCAN+rVV10 force constants by finite differences in our DFT code, 5 runs (23 to 87 atoms): 89 to 3,105 s each on 16 vCPUs (AMD EPYC, Intel Xeon)."]}